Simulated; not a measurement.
{"fragment": "SiH2CH3", "formula": "SiCH5", "covered_by": "F*, 25 in the cell, or 16.3 a nm²", "face": "NbSi₂(10-12)", "about": "Part of a network of reactions for the thermal atomic layer deposition of NbSi2 on itself. The slab was cut from the crystal at rev-vdW-DF2's lattice (a = 4.810, c = 6.607 Å), and is 7.6 Å thick, with its lowest 52% of atoms held and Si outermost. In rev-vdW-DF2 it had the lowest surface energy, by only 1 to 3%, of 24 endings of 6 low-index faces that aren't polar, each in its smallest cell, at chemical potentials midway between those of the film's equilibria with its two neighbouring solids. In rev-vdW-DF2's tests of this slab with Cl, CO and an adatom, a finer k-mesh than the energies' moved an energy of adsorption by up to 0.006 eV (0.5%), a wider cell (where the site was the same) by 0.01 eV (1.0%), and more held layers by 0.03 eV (2.5%), where the percentages are of those energies' mean size.", "method": "Plane-wave PAW DFT in our DFT code. rev-vdW-DF2 made the structures and vibrations, from starts that learned potentials proposed, and r²SCAN+rVV10, optB88-vdW and RPBE are single points on those structures. optB88-vdW is close kin to rev-vdW-DF2, so their agreement shows little. RPBE has no dispersion, so it binds large fragments too weakly, to the slab and to each other. A star marks what is adsorbed. Energies are electronic, with no zero-point energy unless they say so. PET-MAD ran with D3 dispersion. The slab is Nb27Si60, with its lowest 45 atoms held, in a cell of 1.53 nm² by 25 Å, with a dipole correction. Its k-mesh is 2×2 shifted for structures and 3×3 shifted for energies, which are extrapolated from a Gaussian smearing of 0.2 eV. Each energy had a search for lower electronic states. rev-vdW-DF2's also tested for a magnet, and the other methods have spin only where it found one. In a bond or a structure the slab's atoms are marked (s) and the layer's (l), and z is from the slab's highest atom under the layer alone. Atoms count as bonded within 1.22 times the sum of their covalent radii plus 0.1 Å, and hollows of different stacking aren't told apart. Wavenumbers are with the slab held still, so by the reduced mass the stretch of a bond to one of its atoms is too low, by up to about half where that atom is much the lighter. The layer is held still too, so the stretch of a heavy atom's bond to one of its light atoms can be several times too low. The layer's copies are spectators, and whatever the equation names is added to them. Every structure has that same count, which stay whole on the slab but are arranged anew, and its energy is taken against the layer alone, as its own search arranged it, which needn't be the lowest way. What is added can squeeze the spectators into the rest of a small cell, which can cost more than on a wide face at this coverage. Only a metal atom that is added, bare or in a complex, may bond to spectators, and not if one of its ligands is their like. Any other bond to one counts as another species, and so as another step. Whether such a layer would form, or last at a process's temperature, isn't tested here.", "the_layer_alone_in_rev-vdW-DF2": {"copies_by_their_bonds": {"F to 1 Si": 13, "F to 1 Nb and 1 Si": 10, "F to 2 Nb and 1 Si": 2}, "copies_under_a_slab_atom": 3, "it_rebuilds_the_face": "It moves atoms of the slab by up to about 1.6 Å."}, "known_errors": ["Against 9 binding energies of H, O and small molecules on Ru, Rh and Ir, derived from measurements, the mean absolute error was 0.33 eV (29% of the mean size) in rev-vdW-DF2, 0.49 (43%) in r²SCAN+rVV10, 0.33 (29%) in optB88-vdW and 0.29 (25%) in RPBE. In rev-vdW-DF2, all of them were too strong. RPBE's error is mostly that of NH₃ and two alkanes, which it binds too weakly or not at all. In rev-vdW-DF2, 7 differences between them of over 0.2 eV (0.61 on average) were 25% off, and 100% had the right sign. So rev-vdW-DF2 missed our pass mark (0.2 eV and 25%, with differences under 50% off and 85% right in sign). Trends between faces are barely tested. No measured case had a halogen, a precursor or a large ligand, or was on Mo or a compound.", "That check is of clean faces. Among spectators only two values were checked, water's binding among O on Ru and CO's barrier to burning among O on Rh (with 0.44 of a layer, against the measured 0.5), and the mean absolute error was 0.18 eV (20% of the mean size) in rev-vdW-DF2, 0.33 (37%) in r²SCAN+rVV10, 0.18 (21%) in optB88-vdW and 0.27 (30%) in RPBE. These are too few for a pass.", "A lower arrangement may exist. A fragment that is no step's reactant has seldom had such a start.", "Of 161 random states and tops on covered faces, a search twice as long from another seed found one lower by over 0.1 eV for 29 (18%), by 1.12 eV at most, and only a higher one for 25. It found one for 1 of the 2 that had none.", "In 14 random cases with no spin in the narrower cells, VASP's r²SCAN+rVV10 gave the saddles' heights over their two ends within 0.008 eV of this program's on average (1.0% of their mean size), and 0.04 eV at worst."], "search": "The learned potential PET-MAD relaxed 118 starts, and then 96 changes to the lowest. Some were set aside, as one of the slab's atoms left its site (30 starts); it bonded to a spectator (15 starts); a spectator rose out of contact with the slab (12 starts); it broke up (8 starts). Another learned potential relaxed the lowest again. DFT relaxed 2 of the proposed structures.", "reaction": "CH4(g) + SiH4(g) → SiH2CH3* + 1.5 H2(g)", "its_energy_eV": {"covered": {"r²SCAN+rVV10": 0.66, "optB88-vdW": 0.57, "RPBE": 1.68, "signs": "agree"}, "clean": {"rev-vdW-DF2": -0.85, "r²SCAN+rVV10": -0.88, "optB88-vdW": -0.64, "RPBE": -0.07}}, "rise_from_the_clean_face_eV": {"r²SCAN+rVV10": 1.55, "optB88-vdW": 1.21, "RPBE": 1.76, "signs": "agree"}, "in_rev-vdW-DF2": {"bonded": "Si to 1 Si", "bonded_on_the_clean_face": "Si to 2 Nb and 2 Si; H to 1 Nb (×2)", "bonds_to_the_slab_Å": {"Si5–Si(s)": [2.45]}, "own_bonds_Å": {"C1–H2": 1.1, "C1–H3": 1.1, "C1–H4": 1.09, "C1–Si5": 1.87, "Si5–H6": 1.49, "Si5–H7": 1.49}, "bader_charge_e": 0.43, "bader_charges_e": {"C1": -0.71, "H2": 0.04, "H3": 0.03, "H4": 0.05, "Si5": 2.25, "H6": -0.62, "H7": -0.62}, "work_function_eV": {"the_layer_alone": 6.32, "with_it": 5.95}, "wavenumbers_cm-1": "92 97 136 152 212 235 423 636 666 702 836 873 916 1240 1396 1410 2171 2191 2951 3038 3083", "to_the_nearest_spectators_Å": ["H7–F(l) 2.71", "Si5–F(l) 3.02", "Si5–F(l) 3.14"], "structure_Å": "C1 0.00 0.00 2.46; H2 -1.07 -0.19 2.62; H3 0.46 0.28 3.42; H4 0.48 -0.92 2.10; Si5 0.23 1.48 1.34; H6 -0.81 2.49 1.67; H7 1.58 2.10 1.42; Si(s) 0.00 1.29 -1.10; F(l) 2.04 4.73 0.99; F(l) 2.36 -0.56 0.71; F(l) -1.49 -0.91 0.22"}, "notes_on_the_results": {"doubts": ["SiH2CH3*, with the layer, moves an atom of the slab by about 1.48 Å, so it doesn't simply lie on the face as that was cut."]}, "run_times": ["a search for a fragment's layers with the learned potential PET-MAD (123 atoms): 4,929 s on 16 vCPUs (AMD EPYC).", "anneals by molecular dynamics, and relaxations with a learned potential, and not DFT (112 atoms): 161 s on one shared H100.", "relaxations with a learned potential, and not DFT, 2 runs (112 to 119 atoms): 1 to 2 s each on one shared H100.", "rev-vdW-DF2 relaxation of a slab in our DFT code, 7 runs (112 to 119 atoms): 68 to 634 s each on 16 vCPUs (AMD EPYC, Intel Xeon).", "rev-vdW-DF2 single point on a slab in our DFT code, with a search for lower electronic states, 4 runs (112 to 119 atoms): 32 to 803 s each on 16 vCPUs (AMD EPYC, Intel Xeon).", "a search for a fragment's poses with the learned potential PET-MAD (94 atoms): 184 s on 16 vCPUs (AMD EPYC).", "a search for a fragment's poses among spectators with the learned potential PET-MAD (119 atoms): 1,580 s on 16 vCPUs (AMD EPYC).", "r²SCAN+rVV10 single point on a slab in our DFT code, with a search for lower electronic states, 2 runs (112 to 119 atoms): 146 to 225 s each on 16 vCPUs (AMD EPYC).", "optB88-vdW single point on a slab in our DFT code, with a search for lower electronic states, 2 runs (112 to 119 atoms): 81 to 296 s each on 16 vCPUs (Intel Xeon).", "RPBE single point on a slab in our DFT code, with a search for lower electronic states, 2 runs (112 to 119 atoms): 51 to 77 s each on 16 vCPUs (AMD EPYC, Intel Xeon).", "rev-vdW-DF2 force constants of an adsorbate by finite differences in our DFT code, 2 runs (119 atoms): 263 to 569 s each on 16 vCPUs (AMD EPYC)."]}